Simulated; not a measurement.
{"material": "Cmcm ZrTe₅(010) on Pm-3m Ni₃Si(100)", "family": "joints between two conductors", "design": {"substrate": "Ni3Si", "film": "ZrTe5", "fit": 1}, "method": "One abrupt interface between two stoichiometric slabs in vacuum, at 0 K, with the film strained to the substrate. Indices are on the axes of each space group's standard setting. Each crystal was relaxed beforehand in r²SCAN+rVV10 in VASP. The learned potential PET-MAD ranked its faces and endings, and with D3 chose the arrangement, and but for magnetic metals and some other magnets set the film's thinning and inner displacements and each slab's far face, which DFT holds as they are. r²SCAN+rVV10 in our DFT code (PAW, 480 eV, dipole correction) relaxed up to 6 Å on each side of the interface, and the same atoms of each slab alone, for up to three pairs of endings. The values are those of the pair with the highest work of separation less the cost of its two cuts, which is the potential's less what the bare slabs gain in DFT.", "check_against_measurements": {"summary": "The works were compared with published values for 30 pairs. The 6 pairs of solid elements, whose values rest on estimated surface energies, were 0.27 J/m² off (root mean square), but the 24 of a metal on a carbide, nitride or boride, mostly measured as liquid drops and then raised by 28% (the median by which the solid metals' calculated surface energies exceed their liquids' measured surface tensions), were 1.3 J/m² too high on average, and their differences hardly beat predicting none (1.15 against 1.26 J/m²). The work functions of 41 faces, nearly all of elements, were 0.31 eV off, and 0.11 eV too low on average. Works between other compounds, and the distance, are unchecked. About a fifth of the library was added after this comparison: most of its magnets, ordered alloys and semimetals, every crystal of over 24 atoms, and those with Pr, Nd or a noble gas.", "properties": {"work of separation": {"bar": "missed, with an error in a change of 1.18 J/m², against a bar of 0.45 and 1.44 for predicting no change", "least_change_taken_as_resolved": "1.45 J/m²"}, "contact potential": {"bar": "missed, with an error in a change of 0.41 eV, against a bar of 0.30 and 0.82 for predicting no change", "least_change_taken_as_resolved": "0.45 eV"}}}, "warnings": ["Nothing tests how far the two crystals would react in time, or whether this interface could be grown. Other faces, endings or oxygen contents can give very different values."], "caution": "Some of these results are doubtful; see the notes after them.", "substrate": {"formula": "Ni3Si", "space_group": "Pm-3m", "lattice_lengths_A": [3.458, 3.458, 3.458], "face": "(100)", "cells_in_the_ending": 1, "outer_planes_before_relaxing": "Ni₂, NiSi at 1.7 Å", "on_the_relaxed_bare_face": "each element's outermost atom lies at a depth of 0.0 Å for Ni and 1.6 Å for Si", "bare_work_function_eV": 5.04}, "film": {"formula": "ZrTe5", "space_group": "Cmcm", "lattice_lengths_A": [4.016, 14.85, 13.684], "face": "(010)", "cells_in_the_ending": 1, "outer_planes_before_relaxing": "Te₂, ZrTe at 1.6 Å, Te₂ at 2.1 Å", "on_the_relaxed_bare_face": "each element's outermost atom lies at a depth of 0.0 Å for Te and 1.8 Å for Zr", "note": "The lattice lengths are the unstrained crystal's, and the bare levels the strained film's.", "bare_work_function_eV": 4.5}, "fit": "2 cells of ZrTe₅(010) on 9 of Ni₃Si(100), with [100] along [012], in 107.6 Å² and 192 atoms; the film is strained by +2.9% and −4.9% in the plane and +0.9% along its normal", "values": {"work_of_separation_J_per_m2": 1.95, "shortest_distance_across_A": 2.39, "contact_potential_eV": -0.54}, "standard_errors": {}, "definitions": {"work_of_separation_J_per_m2": "The energy to part the interface into two relaxed slabs, with the film still strained.", "shortest_distance_across_A": "The shortest distance between an atom of the substrate and one of the film.", "contact_potential_eV": "The film's work function less the substrate's, on the bare faces that join."}, "search": ["the learned potential PET-MAD, with D3's dispersion, relaxed 32 placings of 2 pairs of endings, and has a work of separation of 1.98 J/m² for this one", "Ni₃Si ends, before relaxing and in one cell of its face, in Ni₂, NiSi at 1.7 Å", "ZrTe₅ ends, before relaxing and in one cell of its face, in Te₂, ZrTe at 1.6 Å, Te₂ at 2.1 Å"], "other_endings": ["in the same DFT with Ni₃Si ending in NiSi, Ni₂ at 1.7 Å, which ranks 1.07 J/m² behind: contact potential +0.00 eV and work of separation 0.85 J/m², with a bare work function of 4.50 eV for Ni₃Si and Te–Ni nearest across (its joined cell's furthest atom, of Te, moved 0.96 Å)"], "bonding": "shortest distance across 2.39 Å (Te–Ni, the film's atom first); contacts within 1.17 times their covalent radii and 0.7 Å of both atoms' shortest: Te–Ni 23.2 per nm² at 2.39–3.00 Å, Zr–Ni 0.9 per nm² at 3.25 Å", "structure": {"cell_A": [[3.458, 6.916, 0.0], [-13.832, 3.458, 0.0], [0.0, 0.0, 40.32]], "symbols": "Ni Si Ni Ni Ni Si Ni Ni Ni Si Ni Ni Ni Si Ni Ni Ni Si Ni Ni Ni Si Ni Ni Ni Si Ni Ni Ni Si Ni Ni Ni Si Ni Ni Ni Si Ni Ni Ni Si Ni Ni Ni Si Ni Ni Ni Si Ni Ni Ni Si Ni Ni Ni Si Ni Ni Ni Si Ni Ni Ni Si Ni Ni Ni Si Ni Ni Ni Si Ni Ni Ni Si Ni Ni Ni Si Ni Ni Ni Si Ni Ni Ni Si Ni Ni Ni Si Ni Ni Ni Si Ni Ni Ni Si Ni Ni Ni Si Ni Ni Ni Si Ni Ni Ni Si Ni Ni Ni Si Ni Ni Ni Si Ni Ni Ni Si Ni Ni Ni Si Ni Ni Ni Si Ni Ni Ni Si Ni Ni Ni Si Ni Ni Te Te Te Zr Te Te Te Te Zr Te Te Te Te Te Te Zr Te Te Te Te Zr Te Te Te Te Te Te Zr Te Te Te Te Zr Te Te Te Te Te Te Zr Te Te Te Te Zr Te Te Te", "substrate_atoms": 144, "positions_from_the_learned_potential_A": [[-8.64, 5.19, 7.15], [-10.37, 3.46, 7.29], [-10.37, 5.19, 8.9], [-8.65, 3.46, 8.9], [-8.65, 5.19, 10.63], [-10.37, 3.46, 10.65], [-10.37, 5.19, 12.35], [-8.64, 3.46, 12.35], [-8.64, 5.19, 14.08], [-10.37, 3.46, 14.08], [-10.37, 5.18, 15.79], [-8.63, 3.45, 15.84], [-8.63, 5.24, 17.51], [-10.43, 3.47, 17.51], [-10.41, 5.17, 19.21], [-8.68, 3.37, 19.0], [-8.64, 8.65, 7.15], [-10.37, 6.92, 7.29], [-10.37, 8.65, 8.9], [-8.65, 6.92, 8.9], [-8.65, 8.65, 10.63], [-10.37, 6.92, 10.65], [-10.37, 8.64, 12.35], [-8.64, 6.92, 12.35], [-8.64, 8.64, 14.08], [-10.37, 6.92, 14.08], [-10.38, 8.64, 15.81], [-8.63, 6.92, 15.77], [-8.6, 8.64, 17.47], [-10.33, 6.84, 17.48], [-10.36, 8.57, 18.95], [-8.63, 6.88, 19.33], [-5.19, 5.19, 7.15], [-6.92, 3.46, 7.29], [-6.92, 5.19, 8.9], [-5.19, 3.46, 8.9], [-5.19, 5.19, 10.63], [-6.91, 3.46, 10.65], [-6.92, 5.19, 12.35], [-5.19, 3.46, 12.35], [-5.19, 5.19, 14.08], [-6.92, 3.46, 14.08], [-6.91, 5.18, 15.81], [-5.18, 3.47, 15.81], [-5.19, 5.18, 17.55], [-6.87, 3.42, 17.57], [-6.94, 5.08, 19.26], [-5.14, 3.39, 19.29], [-5.19, 8.65, 7.15], [-6.92, 6.92, 7.29], [-6.92, 8.65, 8.9], [-5.19, 6.92, 8.9], [-5.19, 8.65, 10.63], [-6.91, 6.92, 10.65], [-6.92, 8.64, 12.35], [-5.19, 6.92, 12.35], [-5.19, 8.64, 14.08], [-6.92, 6.92, 14.08], [-6.9, 8.64, 15.78], [-5.18, 6.89, 15.79], [-5.15, 8.55, 17.48], [-6.92, 6.89, 17.57], [-6.93, 8.67, 19.11], [-5.25, 6.94, 19.28], [-1.73, 5.19, 7.15], [-3.46, 3.46, 7.29], [-3.46, 5.19, 8.9], [-1.73, 3.46, 8.9], [-1.73, 5.19, 10.63], [-3.46, 3.46, 10.65], [-3.46, 5.19, 12.35], [-1.73, 3.46, 12.35], [-1.73, 5.19, 14.08], [-3.46, 3.46, 14.08], [-3.46, 5.19, 15.82], [-1.74, 3.46, 15.81], [-1.75, 5.22, 17.52], [-3.45, 3.46, 17.6], [-3.45, 5.24, 19.25], [-1.72, 3.48, 19.23], [-5.19, 1.73, 7.15], [-3.46, 6.92, 7.29], [-6.92, 1.73, 8.9], [-1.73, 6.92, 8.9], [-5.19, 1.73, 10.63], [-3.46, 6.92, 10.65], [-3.46, 8.64, 12.35], [-1.73, 6.92, 12.35], [-5.19, 1.73, 14.08], [-3.46, 6.92, 14.08], [-3.45, 8.64, 15.79], [-1.73, 6.92, 15.82], [-5.18, 1.76, 17.53], [-3.46, 6.94, 17.6], [-6.94, 1.74, 19.32], [-1.71, 7.02, 19.2], [-12.1, 5.19, 7.15], [0.0, 0.0, 7.29], [-0.0, 1.73, 8.9], [-12.1, 3.46, 8.9], [-12.1, 5.19, 10.63], [-13.83, 3.46, 10.65], [-0.0, 1.73, 12.35], [-12.1, 3.46, 12.35], [-12.1, 5.19, 14.08], [0.0, 0.0, 14.08], [-0.01, 1.74, 15.8], [-12.11, 3.45, 15.77], [-12.1, 5.11, 17.49], [0.0, 0.03, 17.52], [-0.04, 1.81, 19.15], [-12.17, 3.44, 19.35], [1.73, 5.19, 7.15], [0.0, 3.46, 7.29], [-0.0, 5.19, 8.9], [1.73, 3.46, 8.9], [1.73, 5.19, 10.63], [0.0, 3.46, 10.65], [0.0, 5.19, 12.35], [1.73, 3.46, 12.35], [1.73, 5.19, 14.08], [-0.0, 3.46, 14.08], [-0.02, 5.2, 15.78], [1.72, 3.45, 15.82], [1.67, 5.26, 17.43], [-0.05, 3.5, 17.53], [0.06, 5.24, 19.17], [1.72, 3.54, 18.99], [-1.73, 1.73, 7.15], [0.0, 6.92, 7.29], [-3.46, 1.73, 8.9], [1.73, 6.92, 8.9], [-1.73, 1.73, 10.63], [0.0, 6.92, 10.65], [-3.46, 1.73, 12.35], [1.73, 6.92, 12.35], [-1.73, 1.73, 14.08], [-0.0, 6.92, 14.08], [-3.46, 1.74, 15.8], [1.72, 6.94, 15.77], [-1.75, 1.73, 17.52], [0.02, 6.96, 17.59], [-3.38, 1.73, 19.28], [1.85, 6.92, 19.24], [-6.21, 1.79, 33.16], [-0.3, 7.43, 33.17], [-10.17, 6.33, 31.89], [-4.12, 2.88, 31.42], [2.29, 5.94, 31.14], [-7.06, 6.73, 31.13], [-0.16, 5.03, 29.89], [-4.62, 7.65, 29.88], [-9.31, 8.06, 29.64], [-1.53, 8.07, 29.18], [-8.95, 5.69, 27.89], [-11.4, 6.98, 27.89], [-5.34, 3.52, 25.75], [-2.9, 2.23, 25.76], [-8.68, 8.33, 24.67], [-1.48, 8.04, 24.06], [0.34, 0.75, 24.38], [-8.7, 2.5, 23.74], [0.83, 6.78, 22.92], [-3.42, 8.33, 21.85], [-9.84, 6.85, 22.46], [-3.54, 2.42, 21.72], [-7.21, 7.7, 21.31], [-10.42, 9.41, 21.16], [-4.48, 5.25, 33.16], [-2.03, 3.97, 33.17], [-8.44, 9.79, 31.89], [-2.39, 6.34, 31.42], [0.56, 2.49, 31.14], [-8.79, 3.27, 31.13], [-1.89, 1.57, 29.89], [-6.34, 4.2, 29.88], [-11.04, 4.61, 29.64], [-3.26, 4.61, 29.18], [-7.22, 9.15, 27.89], [-13.12, 3.52, 27.89], [-3.62, 6.98, 25.75], [-1.17, 5.69, 25.76], [-10.67, 4.98, 24.71], [-3.13, 4.47, 23.98], [1.73, 4.39, 24.2], [-7.7, 5.57, 24.2], [-0.64, 3.2, 23.08], [-5.15, 5.14, 21.06], [-11.34, 3.29, 22.47], [-1.6, 5.37, 20.99], [-8.83, 4.57, 21.05], [-12.18, 5.63, 20.97]], "relaxed_positions_A": [[-8.64, 5.19, 7.15], [-10.37, 3.46, 7.29], [-10.37, 5.19, 8.9], [-8.65, 3.46, 8.9], [-8.65, 5.19, 10.63], [-10.37, 3.46, 10.65], [-10.37, 5.19, 12.35], [-8.64, 3.46, 12.35], [-8.64, 5.19, 14.08], [-10.37, 3.46, 14.08], [-10.36, 5.18, 15.81], [-8.64, 3.45, 15.85], [-8.63, 5.25, 17.55], [-10.42, 3.47, 17.51], [-10.43, 5.17, 19.24], [-8.69, 3.36, 19.04], [-8.64, 8.65, 7.15], [-10.37, 6.92, 7.29], [-10.37, 8.65, 8.9], [-8.65, 6.92, 8.9], [-8.65, 8.65, 10.63], [-10.37, 6.92, 10.65], [-10.37, 8.64, 12.35], [-8.64, 6.92, 12.35], [-8.64, 8.64, 14.08], [-10.37, 6.92, 14.08], [-10.37, 8.64, 15.8], [-8.63, 6.91, 15.79], [-8.64, 8.64, 17.49], [-10.34, 6.86, 17.5], [-10.36, 8.55, 19.05], [-8.63, 6.85, 19.39], [-5.19, 5.19, 7.15], [-6.92, 3.46, 7.29], [-6.92, 5.19, 8.9], [-5.19, 3.46, 8.9], [-5.19, 5.19, 10.63], [-6.91, 3.46, 10.65], [-6.92, 5.19, 12.35], [-5.19, 3.46, 12.35], [-5.19, 5.19, 14.08], [-6.92, 3.46, 14.08], [-6.92, 5.18, 15.83], [-5.19, 3.47, 15.82], [-5.21, 5.17, 17.59], [-6.87, 3.4, 17.59], [-6.93, 5.03, 19.32], [-5.11, 3.34, 19.36], [-5.19, 8.65, 7.15], [-6.92, 6.92, 7.29], [-6.92, 8.65, 8.9], [-5.19, 6.92, 8.9], [-5.19, 8.65, 10.63], [-6.91, 6.92, 10.65], [-6.92, 8.64, 12.35], [-5.19, 6.92, 12.35], [-5.19, 8.64, 14.08], [-6.92, 6.92, 14.08], [-6.9, 8.63, 15.81], [-5.18, 6.88, 15.8], [-5.15, 8.55, 17.49], [-6.92, 6.88, 17.59], [-6.94, 8.67, 19.09], [-5.27, 6.95, 19.33], [-1.73, 5.19, 7.15], [-3.46, 3.46, 7.29], [-3.46, 5.19, 8.9], [-1.73, 3.46, 8.9], [-1.73, 5.19, 10.63], [-3.46, 3.46, 10.65], [-3.46, 5.19, 12.35], [-1.73, 3.46, 12.35], [-1.73, 5.19, 14.08], [-3.46, 3.46, 14.08], [-3.47, 5.19, 15.84], [-1.74, 3.47, 15.81], [-1.75, 5.22, 17.53], [-3.45, 3.44, 17.61], [-3.44, 5.24, 19.26], [-1.7, 3.48, 19.23], [-5.19, 1.73, 7.15], [-3.46, 6.92, 7.29], [-6.92, 1.73, 8.9], [-1.73, 6.92, 8.9], [-5.19, 1.73, 10.63], [-3.46, 6.92, 10.65], [-3.46, 8.64, 12.35], [-1.73, 6.92, 12.35], [-5.19, 1.73, 14.08], [-3.46, 6.92, 14.08], [-3.45, 8.64, 15.79], [-1.72, 6.93, 15.83], [-5.17, 1.77, 17.54], [-3.46, 6.95, 17.61], [-6.94, 1.72, 19.34], [-1.68, 7.03, 19.21], [-12.1, 5.19, 7.15], [0.0, 0.0, 7.29], [-0.0, 1.73, 8.9], [-12.1, 3.46, 8.9], [-12.1, 5.19, 10.63], [-13.83, 3.46, 10.65], [0.0, 1.73, 12.35], [-12.1, 3.46, 12.35], [-12.1, 5.19, 14.08], [0.0, 0.0, 14.08], [-0.0, 1.74, 15.8], [-12.11, 3.44, 15.77], [-12.11, 5.09, 17.51], [0.0, 0.01, 17.54], [-0.05, 1.81, 19.2], [-12.19, 3.46, 19.39], [1.73, 5.19, 7.15], [0.0, 3.46, 7.29], [-0.0, 5.19, 8.9], [1.73, 3.46, 8.9], [1.73, 5.19, 10.63], [0.0, 3.46, 10.65], [0.0, 5.19, 12.35], [1.73, 3.46, 12.35], [1.73, 5.19, 14.08], [0.0, 3.46, 14.08], [-0.02, 5.2, 15.79], [1.73, 3.45, 15.83], [1.7, 5.26, 17.44], [-0.04, 3.49, 17.51], [0.1, 5.25, 19.17], [1.72, 3.53, 19.01], [-1.73, 1.73, 7.15], [0.0, 6.92, 7.29], [-3.46, 1.73, 8.9], [1.73, 6.92, 8.9], [-1.73, 1.73, 10.63], [0.0, 6.92, 10.65], [-3.46, 1.73, 12.35], [1.73, 6.92, 12.35], [-1.73, 1.73, 14.08], [0.0, 6.92, 14.08], [-3.46, 1.74, 15.81], [1.73, 6.94, 15.78], [-1.72, 1.74, 17.53], [0.05, 6.97, 17.6], [-3.33, 1.72, 19.33], [1.87, 6.91, 19.26], [-6.32, 1.8, 33.28], [-0.41, 7.44, 33.28], [-10.28, 6.34, 32.0], [-4.23, 2.89, 31.54], [2.18, 5.96, 31.25], [-7.17, 6.74, 31.24], [-0.27, 5.04, 30.0], [-4.72, 7.67, 29.99], [-9.42, 8.08, 29.75], [-1.63, 8.08, 29.29], [-9.06, 5.7, 28.01], [-11.5, 6.99, 28.01], [-5.45, 3.53, 25.86], [-3.0, 2.24, 25.87], [-8.74, 8.41, 24.71], [-1.59, 8.06, 24.18], [0.48, 0.86, 24.49], [-8.69, 2.38, 23.72], [0.77, 6.78, 23.08], [-3.41, 8.18, 21.83], [-9.86, 6.95, 22.48], [-3.6, 2.43, 21.78], [-7.24, 7.84, 21.31], [-10.49, 9.52, 21.23], [-4.59, 5.26, 33.28], [-2.14, 3.98, 33.28], [-8.55, 9.8, 32.0], [-2.5, 6.35, 31.54], [0.45, 2.5, 31.25], [-8.9, 3.28, 31.24], [-2.0, 1.58, 30.0], [-6.45, 4.21, 29.99], [-11.14, 4.62, 29.75], [-3.36, 4.62, 29.29], [-7.33, 9.16, 28.01], [-13.23, 3.53, 28.01], [-3.72, 6.99, 25.86], [-1.28, 5.7, 25.87], [-10.41, 5.03, 24.71], [-3.26, 4.49, 24.13], [1.6, 4.36, 24.27], [-7.53, 5.76, 24.16], [-0.84, 3.17, 23.12], [-5.15, 5.14, 21.06], [-11.34, 3.36, 22.53], [-1.55, 5.33, 20.95], [-8.8, 4.67, 21.05], [-12.2, 5.69, 21.02]], "largest_force_eV_per_A": 0.031}, "notes_on_the_results": {"warnings": ["ZrTe₅ has few states at its Fermi level, which its faces, strain or doping can therefore move, and it's calculated without spin–orbit coupling.", "The joined cell has rearranged, moving an atom of Te in ZrTe₅ by 1.8 Å, and another search could end elsewhere.", "In the joined cell, through much of the slab of ZrTe₅, some distances between neighbours have changed by about 0.5 Å beyond any strain, so it may no longer have the structure that is named."]}, "run_times": ["structure search with the learned potential PET-MAD and D3 (192 atoms): 584 s on 16 vCPUs (AMD EPYC).", "r²SCAN+rVV10 relaxation of a slab in our DFT code, 5 runs (48 to 192 atoms): 51 to 1,218 s each on 16 vCPUs (AMD EPYC, Intel Xeon).", "r²SCAN+rVV10 single point of a slab in our DFT code, 4 runs (144 to 192 atoms): 298 to 979 s each on 60 vCPUs (AMD EPYC, Intel Xeon).", "r²SCAN+rVV10 single point of a slab in our DFT code (48 atoms): 115 s on 16 vCPUs (AMD EPYC)."]}